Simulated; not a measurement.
{"formula": "Co2PdS4", "space_group": "Fd-3m", "property": "band gap", "method": {"name": "HSE06, without phonons or spin–orbit coupling", "program": "dft", "known_error": "In our tests HSE06 closed several narrow gaps, of up to 0.3 eV, and an optical one of 0.75 eV. A zero can also be false where the real crystal has a lower symmetry."}, "notes": ["The calculation keeps the crystal's symmetry, so it could miss a gap that needs orbitals or charges to order, or atoms to pair."], "structure": {"origin_choice": 2, "cell": {"a": 9.536}, "sites": [["Co", "16c", 0, 0, 0], ["Pd", "8b", 0.375, 0.375, 0.375], ["S", "32e", 0.2348, 0.2348, 0.2348]], "relaxed_in": "r²SCAN", "starting_structure": "a guess, made by putting other elements into another crystal's structure, and relaxing or resizing it with learned potentials"}, "values": {"band_gap_eV": 0.0}, "ground_state": {"method": "r²SCAN", "program": "dft", "energy_above_hull_meV_per_atom": 31, "band_gap_eV": 0.0, "magnetic_order": "none"}, "run_times": {"this_property": ["HSE06 single point with band energies (14 atoms, 4×4×4 k-mesh, bands at 5 k-points): 38 s on 16 vCPUs (AMD EPYC).", "HSE06 single point (14 atoms, 4×4×4 k-mesh): 17 s on 16 vCPUs (AMD EPYC).", "Together these used 15 vCPU-minutes."]}}